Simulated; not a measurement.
{"material": "amorphous Ge₄₆Te₅₄ oxide", "nominal_atomic_percent": {"Ge": 15.33, "O": 66.67, "Te": 18.0}, "how_its_cells_were_made": "The learned potential PET-MAD-S 1.6 cooled 6 melts of about 100 atoms (starting temperature 3200 to 3700 K) at 70 to 81 K/ps, with its pressure corrected to DFT's, to 45% of their starting temperature, and then to 300 K in a few ps. VASP, in r²SCAN+rVV10 without spin, then relaxed each glass's atoms and volume at 0 K. Springs kept the hot anions from pairing. So fast a quench leaves more disorder than a real glass has, and the composition may really crystallise or unmix.", "cell": "Number 2 of 6. One cell's values scatter about the glass's.", "atoms_in_the_cell": {"Ge": 15, "O": 66, "Te": 18}, "structure": {"method": "A learned potential's quench, last relaxed in r²SCAN+rVV10 by our DFT code.", "cubic_cell_side_angstrom": 11.433, "positions_angstrom": {"Ge": [[10.6, 10.74, 1.46], [5.91, 9.04, 8.73], [0.38, 11.32, 7.73], [3.37, 4.61, 5.44], [3.02, 7.64, 5.37], [6.98, 4.21, 9.94], [2.9, 9.34, 8.08], [5.76, 6.99, 10.99], [7.6, 7.8, 2.0], [5.69, 1.55, 11.08], [9.12, 2.93, 0.15], [10.2, 7.33, 4.02], [6.95, 6.2, 7.86], [10.72, 1.21, 10.29], [0.68, 6.05, 1.77]], "O": [[3.76, 4.12, 1.58], [10.45, 8.98, 1.26], [6.09, 8.64, 10.41], [3.67, 10.3, 3.83], [4.45, 10.0, 8.52], [6.65, 0.08, 11.38], [3.52, 0.67, 6.05], [2.95, 8.87, 11.24], [4.87, 4.19, 4.41], [2.38, 1.66, 1.35], [8.46, 7.13, 7.75], [10.29, 6.69, 5.65], [2.46, 4.95, 3.87], [10.83, 8.96, 3.97], [0.48, 8.25, 10.46], [8.16, 10.84, 5.68], [10.64, 0.02, 8.98], [4.65, 7.53, 4.66], [2.6, 7.79, 8.78], [1.06, 1.46, 7.21], [1.29, 1.79, 10.15], [11.35, 0.03, 0.09], [6.81, 6.12, 9.8], [6.47, 2.48, 9.85], [5.79, 4.49, 11.34], [8.59, 4.27, 10.59], [1.8, 10.62, 8.5], [4.07, 1.29, 10.49], [10.73, 2.79, 9.0], [5.89, 0.67, 4.63], [7.33, 4.24, 3.91], [7.69, 9.36, 1.07], [8.98, 1.39, 10.73], [8.22, 3.11, 1.65], [6.16, 6.95, 1.3], [8.49, 1.76, 4.12], [1.67, 9.67, 2.08], [3.98, 10.85, 1.13], [11.06, 6.14, 0.34], [2.72, 9.03, 6.37], [8.5, 7.4, 3.58], [1.08, 4.32, 1.63], [9.63, 1.5, 6.72], [2.05, 7.02, 1.38], [4.13, 6.52, 10.79], [7.13, 10.1, 8.07], [6.46, 8.8, 3.22], [11.1, 6.11, 3.17], [11.42, 11.22, 2.92], [6.6, 5.75, 6.08], [5.6, 9.81, 5.84], [11.15, 10.65, 6.28], [5.63, 2.15, 1.34], [2.86, 6.13, 6.2], [5.78, 7.57, 7.73], [11.14, 2.11, 4.79], [10.88, 2.8, 0.13], [8.78, 6.95, 0.99], [9.02, 0.1, 1.79], [1.9, 7.98, 4.08], [1.96, 3.75, 8.38], [10.86, 5.56, 8.16], [9.29, 3.98, 5.6], [7.05, 4.42, 8.15], [2.34, 3.18, 5.8], [4.53, 4.01, 6.82]], "Te": [[7.2, 11.04, 1.71], [3.45, 9.08, 1.67], [2.2, 7.17, 10.59], [2.83, 2.24, 7.4], [2.34, 3.43, 2.69], [10.35, 7.16, 7.51], [2.56, 0.46, 11.41], [6.59, 11.3, 6.57], [9.02, 3.5, 3.6], [6.36, 8.23, 5.03], [4.05, 0.64, 4.24], [9.84, 0.47, 5.04], [10.75, 3.08, 6.44], [5.69, 4.05, 1.72], [0.74, 3.66, 9.87], [6.26, 3.9, 5.76], [1.12, 9.85, 3.95], [10.15, 7.76, 11.22]]}}, "density": {"method": "The volume that VASP's r²SCAN+rVV10 gave after the learned potential's quench.", "known_error": "It was 4% from the measured density (root mean square) in 45 oxide glasses and dense films.", "g_per_cm3": 4.94}, "thermal_conductivity": {"method": "Calculated by the harmonic theory of Allen and Feldman, in r²SCAN+rVV10 without spin, by our plane-wave PAW DFT code. That relaxed the cell's atoms again at its volume, to 0.003 eV/Å, and found its force constants by perturbation theory, at 500 eV and Γ. They were interpolated to 4×4×4 wavevectors, with the long-ranged forces of the Born charges. A mode's diffusivity sums its couplings to the others by the heat flux, and we gave that sum's delta function a Gaussian's standard deviation of 1 meV, which is four spacings of the lower half of the modes. The modes have Bose–Einstein statistics, and the structure is frozen at every temperature. Anharmonicity, the long free paths of sound waves, any electrons' heat and a film's interfaces are left out.", "known_error": "It usually reads low, and it failed its check on films. For about 55 bulk oxide glasses at room temperature, it gave a median 0.8 of the measured value, and 0.65 to 1.1 for eight in ten. About a quarter of those were measured as diffusivities, which we multiplied by our own heat capacities. For 19 oxide and nitride films the median was 0.8 too, but that range was 0.5 to 1.6, and it predicted the changes between one laboratory's films no better than assuming none. In–Zn and In–Ga–Zn oxides read 0.45 to 0.75, and no oxide of Hf or Zr could be checked. Other temperatures are nearly unchecked, and the cold values can be much lower still, as Si₃N₄'s was at 100 K.", "at_300_k_w_per_m_k": 0.48, "along_x_y_and_z_at_300_k_w_per_m_k": [0.535, 0.399, 0.507], "by_temperature_w_per_m_k": {"100 K": 0.283, "150 K": 0.361, "200 K": 0.414, "250 K": 0.452, "300 K": 0.48, "400 K": 0.517, "500 K": 0.538, "600 K": 0.551}}, "dielectric_response": {"method": "Perturbation theory in r²SCAN+rVV10 by our DFT code, on a shifted 2×2×2 mesh, with the ions' part from the harmonic modes at Γ. One soft mode can dominate that part in a cell.", "known_error": "These weren't themselves checked against measurements. In 356 oxide cells both constants were a median 2% above those of a method in VASP, whose static constant erred by about 25% against measured oxides. That one was 1.6 to 1.8 times too high for five of nine films with much La or Zr, and only 0.4 to 0.6 of the four highest measured constants, those of Nb₂O₅, SrTa₂O₆, LaLuO₃ and a bismuth borate.", "electronic_dielectric_constant": 3.76, "static_dielectric_constant": 12.7, "mean_born_charges_e": {"Ge": 3.68, "O": -1.95, "Te": 4.07}}, "run_times": ["r²SCAN+rVV10 relaxation, perturbation theory with a field and Allen–Feldman sums in our DFT code (99 atoms): 680 s on 16 vCPUs (AMD EPYC)."]}